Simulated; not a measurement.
{"formula": "Al1.875Sc0.125O3", "space_group": "R-3c", "property": "random alloy", "of": {"alloy": "(Al1-xScx)2O3", "x": 0.062}, "method": {"name": "r²SCAN on a special quasirandom cell of 120 atoms, at 0 K and without the entropy of mixing; the gap is HSE06's without spin–orbit coupling, self-consistent on one k-point, plus what a dense mesh adds in the end members, and with degenerate band edges averaged", "program": "The DFT code, and icet 4.0 for the arrangement"}, "notes": ["In our tests two codes' mixing energies differed by up to 1.3 meV per atom, which here would be 0.06 eV in the interaction parameter.", "The cell holds only 3 Sc atoms, so it is a rough stand-in for a random alloy.", "The distances are means over each shared site's 6 nearest atoms.", "The formation energy is relative to fcc Al, hcp Sc (ferromagnetic in r²SCAN, unlike the real metal; the moments lower that metal by about 40 meV per Sc atom) and O₂ molecules."], "structure": {"cell": {"a": 4.8, "c": 13.064}, "sites": [[{"Al": 0.938, "Sc": 0.062}, "12c", 0, 0, 0.1474], ["O", "18e", 0.3056, 0, 0.25]], "relaxed_in": "r²SCAN", "starting_structure": "one between the relaxed Al2O3 and Sc2O3, both begun in the structure of Al2O3, which is a measured one from the Crystallography Open Database"}, "values": {"band_gap_eV": 7.56, "band_gap_with_spin_orbit_eV": 7.56, "gap_type": null, "bowing_at_this_x_eV": null, "end_members_gaps_in_this_structure_eV": {"Al2O3": 8.1, "Sc2O3": 6.03}, "mixing_energy_meV_per_atom": 21.2, "interaction_parameter_eV_per_shared_site": 0.903, "formation_energy_eV_per_atom": -3.319, "density_g_per_cm3": 3.98, "volume_Å3_per_atom": 8.69, "volume_above_vegards_law_percent": 0.1, "mean_nearest_neighbour_distances_Å": {"Al–O": 1.92, "Sc–O": 2.06}}, "ground_state": {"method": "r²SCAN", "program": "dft", "energy_above_hull_meV_per_atom": 24}, "notes_on_the_results": {"notes": ["The conduction bottom has only 7% of its weight at Γ. So the gap is neither direct nor indirect, and may be that of an impurity level within Al2O3's gap.", "The bowing has no value, since a band edge is unlike the end members'. Taken as they stand, the gaps would give 7.45 eV.", "That figure is of the gap at Γ, which is 8.10 eV in Al2O3 and 6.33 in Sc2O3.", "The structure is the supercell's average, in Al2O3's symmetry, and the atoms lie up to 0.19 Å from its sites. A learned potential took the relaxation's first steps, and DFT finished it."], "on_the_method": {"known_error": "In our tests on 19 crystals other than halides to which it gave over 6 eV, HSE06 missed the measured gap, mostly an edge of absorption, by 0.65 eV on average, and was usually too narrow."}}, "run_times": {"this_property": ["r²SCAN single point, 7 runs (10 atoms): from 3 s (100 k-points, spin-polarised) to 9 s (4×4×4 k-mesh, spin-polarised) on 4 vCPUs, summing to 42 s.", "r²SCAN relaxation, 4 runs (10 atoms): from 5 s (100 k-points, 5 steps) to 8 s (50 k-points, 6 steps) on 4 vCPUs, summing to 27 s.", "r²SCAN relaxation (120 atoms, 2×2×2 k-mesh, 4 steps): 69 s on 16 vCPUs (AMD EPYC).", "r²SCAN single point with band energies, 7 runs (10 atoms): from 2 s (100 k-points, bands at 3 k-points) to 11 s (108 k-points, bands at 66 k-points) on 4 vCPUs, summing to 39 s.", "r²SCAN single point with band energies (120 atoms, 1 k-point, bands at 1 k-point): 11 s on 16 vCPUs (AMD EPYC).", "The learned potential PET-MAD, first guess at the structure, which DFT may not use (10 atoms): 16 s on 4 vCPUs (AMD EPYC).", "The learned potential PET-MAD, relaxations of the shaken end members, with the choice of their supercell (120 atoms): 50 s on 4 vCPUs (AMD EPYC).", "HSE06 single point with band energies, 4 runs (10 atoms, bands at 3 k-points): from 8 s (4×4×4 k-mesh) to 16 s (12 k-points) on 16 vCPUs (AMD EPYC), summing to 44 s.", "icet and the learned potential PET-MAD, search for a special quasirandom structure, and its relaxation to start DFT from (120 atoms): 59 s on 4 vCPUs (AMD EPYC).", "r²SCAN+SOC single point with band energies, 2 runs (10 atoms, 12 k-points, bands at 3 k-points): 6 to 9 s each on 4 vCPUs (AMD EPYC).", "HSE06 single point with unfolded bands (120 atoms, 1 k-point, bands at 1 k-point): 3.5 min on 16 vCPUs (AMD EPYC).", "Together these used 1.8 vCPU-hours.", "Its runs, timed or not, include those on its pure end members."]}}